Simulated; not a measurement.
{"formula": "C30H18F4", "space_group": "P-1", "property": "effective masses", "method": {"name": "r²SCAN+rVV10 without spin–orbit coupling or phonons, as the bare bands' conductivity masses, averaged over each edge's carriers at 300 K", "program": "The DFT code and BoltzTraP2 26.3.1"}, "notes": ["A carrier's mass is the harmonic mean over directions.", "The distance to the next band is the least at one k-point, among the states within 0.1 eV of the edge.", "A density-of-states mass gives the effective density of states at 300 K, and can lie under the conductivity mass where a band isn't parabolic.", "Values are capped at 50 mₑ. A heavier mass is only rough, and the interpolation's noise can make it far too light.", "Coordinates of k are in the reciprocal axes of the conventional cell."], "caution": "The crystal's structure or ground state is in some doubt; see the notes after the results.", "structure": {"cell": {"a": 3.8, "b": 9.592, "c": 13.741, "alpha": 79.03, "beta": 87.42, "gamma": 86.07}, "sites": [["C", "2i", -0.0007, 0.1502, 0.4837], ["C", "2i", 0.0126, 0.301, 0.4652], ["C", "2i", 0.1475, 0.9236, 0.4263], ["C", "2i", 0.1515, 0.0739, 0.4098], ["C", "2i", 0.1624, 0.3732, 0.3797], ["C", "2i", 0.2292, 0.8749, 0.2553], ["C", "2i", 0.2898, 0.861, 0.0801], ["C", "2i", 0.294, 0.8422, 0.3526], ["C", "2i", 0.3169, 0.3923, 0.8828], ["C", "2i", 0.3201, 0.1533, 0.3245], ["C", "2i", 0.3231, 0.2981, 0.309], ["C", "2i", 0.3687, 0.7996, 0.1781], ["C", "2i", 0.3921, 0.3351, 0.9807], ["C", "2i", 0.4081, 0.7926, 0.0041], ["C", "2i", 0.4294, 0.3302, 0.8035], ["H", "2i", 0.0523, 0.9669, 0.229], ["H", "2i", 0.0995, 0.6402, 0.4798], ["H", "2i", 0.133, 0.9606, 0.0649], ["H", "2i", 0.1653, 0.4883, 0.367], ["H", "2i", 0.2973, 0.3865, 0.0411], ["H", "2i", 0.3575, 0.3823, 0.7295], ["H", "2i", 0.4565, 0.0973, 0.2714], ["H", "2i", 0.4581, 0.3543, 0.2438], ["H", "2i", 0.4627, 0.748, 0.3804], ["F", "2i", 0.122, 0.5171, 0.8649], ["F", "2i", 0.3232, 0.8518, 0.9102]], "relaxed_in": "r²SCAN+rVV10", "starting_structure": "a measured one from the Crystallography Open Database"}, "values": {"electron_mass_mₑ": 3.1, "electron_masses_by_direction_mₑ": {"at 19° from c": 1.6, "at 4° from a": 3.7, "at 18° from the normal to the ac plane": 22}, "electron_density_of_states_mass_mₑ": 3.4, "effective_density_of_conduction_states_at_300_K_per_cm3": 1.6e+20, "conduction_bottom_at": "zone-boundary point k = (0.5, 0, 0)", "distance_to_the_next_conduction_band_eV": 0.72, "hole_mass_mₑ": 7.9, "hole_masses_by_direction_mₑ": {"at 2° from the normal to the bc plane": 3.2, "at 15° from [011]": 18, "at 6° from [01−1]": "over 50"}, "hole_density_of_states_mass_mₑ": 6.0, "effective_density_of_valence_states_at_300_K_per_cm3": 3.7e+20, "valence_top_at": "zone-boundary point k = (0, 0, 0.5)", "distance_to_the_next_valence_band_eV": 1.19}, "ground_state": {"method": "r²SCAN+rVV10", "program": "dft", "energy_above_hull_meV_per_atom": 221, "magnetic_order": "none"}, "notes_on_the_results": {"notes": ["Holes, whose edge lies at the zone-boundary point k = (0, 0, 0.5): 3.16 mₑ at 2° from the normal to the bc plane, 18.0 at 15° from [011] and 100 at 6° from [01−1], with a harmonic mean of 7.85. Their density-of-states mass, with all bands and valleys, is 6.05 mₑ. At the edge's own wavevector, the next band lies 1.20 eV lower. Among the states within 0.1 eV of the edge, that vertical distance falls to about 1.19 eV.", "The remaining notes are on the crystal's structure and ground state.", "Its volume ends 7% smaller than in the measured structure from which it began. The calculation leaves out thermal and zero-point expansion.", "In our tests on crystals of molecules, so narrow a gap in r²SCAN+rVV10 was typically 25 to 40% narrower than HSE06's, which may itself be too narrow."], "on_the_method": {"known_error": "We have no test on crystals of molecules or on bands as narrow as its electrons' and holes', whose masses depend strongly on the functional, and whose real carriers often hop as small polarons."}}, "run_times": {"this_property": ["r²SCAN+rVV10 single point with band energies, 5 runs (52 atoms, 20 k-points): from 15 s (bands at 67 k-points) to 35 s (bands at 320 k-points) on 16 vCPUs (AMD EPYC), summing to 2.1 min.", "BoltzTraP2, band interpolation and Boltzmann transport (52 atoms, 2 bands, 524 irreducible k-points): 6 s on 4 vCPUs (AMD EPYC).", "Together these used 34 vCPU-minutes."]}}